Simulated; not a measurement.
{"formula": "FrGaH4", "space_group": "P4_2/nmc", "property": "refractive index and optical absorption", "method": {"name": "r²SCAN by independent particles, moved to HSE06's gap, without excitons, local fields, phonons or spin–orbit coupling", "program": "dft", "known_error": "In our tests on 54 crystals with direct gaps over 1.2 eV, it missed the refractive index measured below the gap by 3% on average, while Abbe numbers were about a quarter too high, and absorption near the edge was often only half the measured."}, "notes": ["Coordinates of k are in the reciprocal axes of the conventional cell.", "The remaining notes are on the crystal's structure and ground state.", "Nearly all the compounds of Fr from which the hull is built are copies of like elements' compounds, so a missing competing phase is likelier than usual.", "The gap in r²SCAN is typically 20 to 30% too narrow, by our tests."], "values": {"refractive_index_at_long_wavelengths": 1.62, "electronic_permittivity": 2.61, "refractive_index_at_589_nm": 1.64, "birefringence_at_long_wavelengths": 0.0, "birefringence_at_589_nm": 0.001, "abbe_number": 34, "onset_of_direct_absorption_at_1_per_μm_eV": 5.92, "onset_above_band_gap_eV": 0.17, "onset_of_direct_absorption_at_10_per_μm_eV": 6.11, "direct_absorption_at_589_nm_per_μm": 0, "efficiency_of_an_ideal_solar_cell_0.5_μm_thick_by_direct_absorption_percent": 0.0}, "structure": {"origin_choice": 2, "cell": {"a": 5.675, "c": 7.965}, "sites": [["Fr", "2a", 0.75, 0.25, 0.75], ["Ga", "2b", 0.75, 0.25, 0.25], ["H", "8g", 0.25, 0.5215, 0.6349]], "relaxed_in": "r²SCAN", "starting_structure": "a guess, made by putting other elements into another crystal's structure, with its cell estimated from like compounds, by learned potentials and a fit to DFT's volumes"}, "ground_state": {"method": "r²SCAN", "program": "dft", "energy_above_hull_meV_per_atom": 0, "magnetic_order": "none"}, "notes_on_the_results": {"notes": ["Every transition is moved up by 0.67 eV, which makes the least direct gap 5.76 eV, as in HSE06. That is also its band gap, to within 0.02 eV.", "The transition across r²SCAN's least direct gap, at a point near k = (0, 0, 0.33), is weak: its Kane energy 2|p|²/m is 0.08 eV, as a mean over polarisations (0.12 across c and 0.00 along c). That is summed over the 2 transitions within about 0.03 eV of the lowest. The first transition at that point whose mean Kane energy is 1 eV or more lies 0.18 eV higher.", "Some polarisation reaches 1 per μm at 5.91 eV, and at 6.02 eV all of them do, a spread of 0.11 eV. By axis, it is first reached at 5.91 eV across c and 6.02 eV along c.", "Up to 13 eV, the mean ε₂, smoothed by 0.1 eV, has peaks of 3.4 at 7.2 eV and 4.0 at 8.6 eV.", "The onsets share the error of HSE06's gap. In our tests on crystals other than halides to which it gave 4 to 6 eV, HSE06 missed 14 measured band gaps by 0.4 eV on average, nearly always too narrow, and 28 edges of absorption by as much, either way."]}, "run_times": {"this_property": ["HSE06 single point with band energies (12 atoms, 32 k-points, bands at 3 k-points): 8 s on 16 vCPUs (AMD EPYC).", "r²SCAN single point with independent-particle optics, 2 runs (12 atoms, 64 k-points): 15 s (1 k-point for the optics, 29 empty bands) and 88 s (49 empty bands, k·p interpolation between the k-points) on 4 vCPUs (Intel Xeon).", "Together these used 9.0 vCPU-minutes."]}}